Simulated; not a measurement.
{"formula": "TiOSCl6", "space_group": "P-1", "property": "band gap", "method": {"name": "HSE06, without phonons or spin–orbit coupling, but for the values that name the coupling", "program": "dft", "known_error": ""}, "notes": ["HSE06's band edges were sought on its k-mesh, at points where the ground state's bands lie at or near their edges, and where its own levels pointed to a narrower gap. So a place that symmetry doesn't fix is usually taken from those bands, and is only rough.", "Coordinates of k are in the reciprocal axes of the conventional cell."], "values": {"band_gap_eV": 3.63, "gap_type": "indirect", "valence_top_at": "zone-boundary point k = (0, 0.5, −0.5)", "conduction_bottom_at": "near k = (0.24, −0.46, 0.33)", "least_direct_gap_eV": 3.7, "least_direct_gap_at": "zone-boundary point k = (0, 0.5, −0.5)", "band_gap_with_spin_orbit_eV": 3.63}, "structure": {"cell": {"a": 6.138, "b": 7.607, "c": 10.724, "alpha": 107.25, "beta": 91.94, "gamma": 112.27}, "sites": [["Ti", "2i", 0.0733, 0.2366, 0.1461], ["O", "2i", 0.3047, 0.1033, 0.2109], ["S", "2i", 0.3616, 0.0125, 0.3033], ["Cl", "2i", 0.0409, 0.7266, 0.6551], ["Cl", "2i", 0.0457, 0.8117, 0.329], ["Cl", "2i", 0.1794, 0.6757, 0.9426], ["Cl", "2i", 0.2084, 0.119, 0.9352], ["Cl", "2i", 0.4039, 0.5217, 0.198], ["Cl", "2i", 0.4536, 0.2275, 0.4902]], "relaxed_in": "r²SCAN+U+rVV10 (U = 1.4 eV on Ti)", "starting_structure": "a measured one from the Crystallography Open Database"}, "ground_state": {"method": "r²SCAN+U+rVV10", "program": "dft", "energy_above_hull_meV_per_atom": 0, "band_gap_eV": 2.74, "magnetic_order": "none"}, "notes_on_the_results": {"notes": ["At their nearest, the two edges' k-points lie 0.29 Å⁻¹ apart.", "Spin–orbit coupling doesn't change the gap in r²SCAN on this structure, and so is taken not to change HSE06's."]}, "run_times": {"this_property": ["HSE06 single point with band energies (18 atoms, 24 k-points, bands at 6 k-points): 31 s on 32 vCPUs (Intel Xeon).", "r²SCAN single point (18 atoms, 24 k-points): 14 s on 4 vCPUs (Intel Xeon).", "r²SCAN single point (18 atoms, 90 k-points): 13 s on 16 vCPUs (Intel Xeon).", "r²SCAN single point with band energies, 3 runs (18 atoms, 24 k-points): from 13 s (bands at 15 k-points) to 19 s (bands at 115 k-points) on 16 vCPUs (Intel Xeon), summing to 47 s.", "r²SCAN+SOC single point with band energies (18 atoms, 24 k-points, with a search for the band edges over many further k-points): 27 s on 16 vCPUs (Intel Xeon).", "Together these used 41 vCPU-minutes.", "Of these, the runs added for a hybrid functional (methods run: HSE06) used 17 vCPU-minutes.", "Of these, the runs added for a study of the band edges with spin–orbit coupling (methods run: r²SCAN, r²SCAN+SOC) used 24 vCPU-minutes.", "A calculation may also rest on runs that weren't added for it."]}}